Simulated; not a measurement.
{"formula": "C5H5Br2N", "space_group": "Pca2_1", "property": "orbital make-up of the electronic states", "method": {"name": "r²SCAN+rVV10, with Löwdin's projections of the states", "program": "our DFT code", "known_error": "In our tests on 61 crystals, our DFT code and VASP agreed within 0.05 eV on a centre and 1 point on a share nine times in ten, but another choice of orbitals often changes a share by 10 to 60% of itself, and typically moves a centre by 0.1 eV, or by 0.3 for an early metal's d and 0.7 for a metal's p."}, "notes": ["Our DFT code projects the states on free atoms' orbitals, made orthogonal by Löwdin's method, and our own script averages over energy, so counts and shares are approximate.", "A shell's centre is the mean energy of the middle 80% of its filled states, over all its element's atoms, and its marks are the means around their 10% and 90% points. Its count includes its share of the bonds, so a formally empty shell has one too.", "Energies are from the valence-band top, and states are counted down to −12 eV. A shell may have gaps between its marks, so its centre is a mean and needn't be a level. Weight in a distant band can pull a mark far out, and the centre too.", "The shares of the highest filled and the lowest empty state are means over any states that are degenerate with them. Those within 0.3 eV can differ, since a flatter band nearby can outweigh that state.", "The rest of the states lies in shells that aren't named, such as most elements' outer s, or in no orbital, as between the atoms.", "These states are calculated without spin–orbit coupling, which would split Br 4p.", "The remaining notes are on the crystal's structure and ground state.", "In a crystal of molecules, the gap in r²SCAN+rVV10 was typically 35 to 45% narrower than by G₀W₀ in our tests."], "caution": "Some of these results are doubtful; see the notes after them.", "values": {"filled_shells": {"C 2p": {"electrons_per_atom": 2.8, "centre_eV": -5.56, "lower_mark_eV": -10.4, "upper_mark_eV": -2.1}, "H 1s": {"electrons_per_atom": 0.6, "centre_eV": -6.52, "lower_mark_eV": -10.8, "upper_mark_eV": -4.1}, "N 2p": {"electrons_per_atom": 3.5, "centre_eV": -7.29, "lower_mark_eV": -11.7, "upper_mark_eV": -2.6}, "Br 4p": {"electrons_per_atom": 5.3, "centre_eV": -1.32, "lower_mark_eV": -4.6, "upper_mark_eV": -0.2}}, "shares_within_0.3_eV_of_the_valence_band_top_percent": {"Br 4p": 93, "C 2p": 4, "N 2p": 1, "the rest": 2}, "shares_within_0.3_eV_of_the_conduction_band_bottom_percent": {"C 2p": 71, "N 2p": 22, "Br 4p": 3, "the rest": 4}, "shares_of_the_highest_filled_state_percent": {"Br 4p": 96, "C 2p": 1, "N 2p": 1, "the rest": 1}, "shares_of_the_lowest_empty_state_percent": {"C 2p": 70, "N 2p": 24, "Br 4p": 1, "the rest": 5}}, "structure": {"cell": {"a": 14.057, "b": 4.503, "c": 10.609}, "sites": [["C", "4a", 0.0689, 0.1369, 0], ["C", "4a", 0.1297, 0.9226, 0.0456], ["C", "4a", 0.1325, 0.0903, 0.7964], ["C", "4a", 0.194, 0.7927, 0.9626], ["C", "4a", 0.1965, 0.878, 0.8369], ["H", "4a", 0.019, 0.3653, 0.847], ["H", "4a", 0.0174, 0.254, 0.0571], ["H", "4a", 0.1256, 0.8604, 0.144], ["H", "4a", 0.2436, 0.6239, 0.9943], ["H", "4a", 0.2473, 0.7796, 0.7729], ["N", "4a", 0.0714, 0.2129, 0.8778], ["Br", "4a", 0.1006, 0.3593, 0.326], ["Br", "4a", 0.1256, 0.2163, 0.6275]], "relaxed_in": "r²SCAN+rVV10", "starting_structure": "a measured one from the Crystallography Open Database"}, "ground_state": {"method": "r²SCAN+rVV10", "program": "our DFT code", "energy_above_hull_meV_per_atom": 233, "magnetic_order": "none"}, "notes_on_the_results": {"notes": ["What a shell has below the lowest energy that is counted, as in the 2s bands of N, O and F, is left out, so its count can be short. That limit may run through a band here, so the marks and centres of C 2p, H 1s and N 2p may depend on it."]}, "run_times": {"this_property": ["Our DFT code, r²SCAN+rVV10 single point with density of states (52 atoms, 54 k-points, 288-point k-mesh for the density of states): 6.0 min on 16 vCPUs (Intel Xeon)."]}}